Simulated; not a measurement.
{"formula": "Ti4Ir5Al", "space_group": "P4/mmm", "property": "orbital make-up of the electronic states", "method": {"name": "r²SCAN, with Löwdin's projections of the states", "program": "our DFT code", "known_error": "In our tests on 61 crystals, our DFT code and VASP agreed within 0.05 eV on a centre and 1 point on a share nine times in ten, but another choice of orbitals often changes a share by 10 to 60% of itself, and typically moves a centre by 0.1 eV, or by 0.3 for an early metal's d and 0.7 for a metal's p."}, "notes": ["Our DFT code projects the states on free atoms' orbitals, made orthogonal by Löwdin's method, and our own script averages over energy, so counts and shares are approximate.", "A shell's centre is the mean energy of the middle 80% of its filled states, over all its element's atoms, and its marks are the means around their 10% and 90% points. Its count includes its share of the bonds, so a formally empty shell has one too.", "Energies are from the Fermi level, and states are counted down to −12 eV, or −17 for Ti 3d and Al 3p. A shell may have gaps between its marks, so its centre is a mean and needn't be a level. Weight in a distant band can pull a mark far out, and the centre too.", "Densities of states are of both spins, and are converged to about 5%, except beside narrow peaks and in dips. Those at the Fermi level are averaged over about 0.1 eV, so beside a steep edge they take in its tail.", "The rest of the states lies in shells that aren't named, such as most elements' outer s, or in no orbital, as between the atoms. Most metals' empty p shells aren't projected on, so their neighbours' counts and shares take in part of that weight.", "These states are calculated without spin–orbit coupling, which would split Ir 5d."], "structure": {"cell": {"a": 3.167, "c": 14.658}, "sites": [["Ti", "2g", 0, 0, 0.0999], ["Ti", "2g", 0, 0, 0.3028], ["Ir", "1c", 0.5, 0.5, 0], ["Ir", "2h", 0.5, 0.5, 0.2007], ["Ir", "2h", 0.5, 0.5, 0.4019], ["Al", "1b", 0, 0, 0.5]], "relaxed_in": "r²SCAN", "starting_structure": "a calculated one from the Alexandria database"}, "values": {"filled_shells": {"Ti 3d": {"electrons_per_atom": 2.8, "centre_eV": -3.33, "lower_mark_eV": -5.7, "upper_mark_eV": -0.5}, "Ir 5d": {"electrons_per_atom": 8.0, "centre_eV": -3.9, "lower_mark_eV": -5.8, "upper_mark_eV": -1.8}, "Al 3p": {"electrons_per_atom": 2.3, "centre_eV": -5.07, "lower_mark_eV": -8.4, "upper_mark_eV": -1.8}}, "states_at_the_fermi_level_per_eV_per_atom": 1.05, "mean_states_per_eV_per_atom_in_ranges_from_the_fermi_level": {"−1.5 to 0 eV": 0.36, "−0.3 to 0 eV": 0.9, "0 to 0.3 eV": 1.19, "0 to 1.5 eV": 1.43}, "shares_at_the_fermi_level_percent": {"Ti 3d": 51, "Ir 5d": 37, "Al 3p": 2, "the rest": 10}, "states_at_the_fermi_level_per_eV_per_atom_of_its_element": {"Ti 3d": 1.34, "Ir 5d": 0.78, "Al 3p": 0.18}}, "ground_state": {"method": "r²SCAN", "program": "our DFT code", "energy_above_hull_meV_per_atom": 110, "magnetic_order": "none"}, "notes_on_the_results": {"notes": ["Within 1.5 eV of the Fermi level the density of states, per eV and atom and averaged over about 0.1 eV, is highest (1.62) at +0.95 eV. Within 1.5 eV of the Fermi level it is lowest (0.13) at −0.95 eV."]}, "run_times": {"this_property": ["Our DFT code, r²SCAN single point with density of states (10 atoms, 363 k-points, 2,205-point k-mesh for the density of states): 14 s on 16 vCPUs (AMD EPYC)."]}}